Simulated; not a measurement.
{"formula": "ErNiGa", "space_group": "Pnma", "property": "surface energy and work function", "of": {"face": "(1 0 1)", "termination": "Er, with ErNi at 0.13 Å beneath it as cut"}, "method": {"name": "r²SCAN on a slab", "program": "our DFT code", "known_error": "In our r²SCAN tests, work functions were 0.2 eV too low on average and up to 0.7 (37 faces of 16 crystals), and five elements' mean surface energies within 21% of measurement; compounds' are untested."}, "notes": ["The slab has no spin, so any moment that Ni would take up at the face is left out.", "The surface stress is rough: in our test on one face of a metal, it went from 0.8 to 1.9 N/m with the mesh and the thickness.", "The cut breaks 14.3 Er–Er (3.47 to 3.55 Å), 14.3 Er–Ga (3.03 to 3.08 Å), 14.3 Er–Ni (2.79 to 3.07 Å) and 4.8 Ni–Ga (2.48 Å) bonds per nm², for the two new faces together.", "The slab is bare and stoichiometric. A learned potential (PET-OMat) chose its cut and starting positions, from which r²SCAN relaxed it. A reconstruction may have been missed, and no other thickness was tried.", "The remaining notes are on the crystal's structure and ground state.", "Er is calculated as trivalent, with its 4f electrons held in the core, so their moment and levels are left out. Its PAW file is pslibrary's, regenerated with an added f projector that was set by agreement with VASP."], "caution": "The crystal's structure or ground state is in some doubt; see the notes after the results.", "structure": {"cell": {"a": 6.76, "b": 4.243, "c": 7.203}, "sites": [["Er", "4c", 0.0175, 0.25, 0.1967], ["Ni", "4c", 0.2915, 0.25, 0.9066], ["Ga", "4c", 0.1779, 0.25, 0.5788]], "relaxed_in": "r²SCAN", "starting_structure": "a calculated one from the Materials Project", "slab": {"atoms": 36, "thickness_A": 14.8, "surface_cell": {"a": 4.24, "b": 9.88, "gamma": 90.0}}}, "values": {"surface_energy_J_per_m2": 1.25, "work_function_eV": 3.15, "tensile_surface_stress_averaged_over_directions_N_per_m": 0.6, "outer_atoms_move_out_from_slab_middle_A": {"Er": -0.17}}, "ground_state": {"method": "r²SCAN", "program": "our DFT code", "energy_above_hull_meV_per_atom": 0, "magnetic_order_without_4f_moments": "none"}, "notes_on_the_results": {"notes": ["The remaining notes are on the crystal's structure and ground state.", "Learned potentials relaxed some other structures of this formula and put them higher, and DFT didn't calculate them, so one may still be lower."]}, "run_times": {"this_property": ["The learned potential PET-OMat, first guess at the structure, which DFT may not use (12 atoms): 6 s on 4 vCPUs (Intel Xeon).", "The learned potential PET-OMat, screening and relaxations of candidate slabs, 3 runs (at most 112 atoms): from 64 s (1 face) to 4.8 min (13 faces) on 16 vCPUs (AMD EPYC), summing to 7.0 min.", "Our DFT code, r²SCAN relaxation in a fixed cell, 3 runs (cell with vacuum): from 33 s (24 atoms, 54 k-points, 5 steps) to 81 s (24 atoms, 45 k-points, 5 steps) on 16 vCPUs, summing to 2.9 min.", "Our DFT code, r²SCAN single point, 6 runs: from 26 s (24 atoms, 104 k-points, cell with vacuum) to 88 s (36 atoms, 78 k-points, cell with vacuum) on 16 vCPUs, summing to 4.6 min.", "Together these used 3.9 vCPU-hours.", "These runs were for 3 cuts of its faces together."]}}